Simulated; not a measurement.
{"formula": "Zr3Ir2Zn", "space_group": "P4/mmm", "property": "electric field gradients and quadrupole couplings", "method": {"name": "r²SCAN", "program": "dft", "known_error": "These runs use's own PAW data, which differ from the ground state's."}, "notes": ["The gradients are for atoms at rest. Vzz is the tensor's principal value of largest size. A coupling is the size of eQVzz/h, for the isotope's tabulated quadrupole moment Q (Stone, IAEA, INDC(NDS)-0833, 2021). A site's number counts its element's sites in the structure's order.", "Spin–orbit coupling is left out, which can move the gradients at and beside Ir. In our tests it moved some heavy elements' by next to nothing, and Bi's in Bi₂Se₃ by over half."], "caution": "Some of these results are doubtful; see the notes after them.", "values": {"sites": {"Zr1": {"Vzz_1e21_V_per_m2": 2.0, "asymmetry": 0.0, "isotope": "91Zr", "quadrupole_coupling_size_MHz": 8.53, "highest_NQR_line_MHz": 2.56}, "Zr2": {"Vzz_1e21_V_per_m2": 0.54, "asymmetry": 0.0, "isotope": "91Zr", "quadrupole_coupling_size_MHz": 2.28, "highest_NQR_line_MHz": 0.685}, "Ir": {"Vzz_1e21_V_per_m2": -11.2, "asymmetry": 0.0, "Vzz_axis": "along c (along its bonds to Ir and Zn)", "isotope": "191Ir", "quadrupole_coupling_size_MHz": 221, "highest_NQR_line_MHz": 111}, "Zn": {"Vzz_1e21_V_per_m2": 2.27, "asymmetry": 0.0, "isotope": "67Zn", "quadrupole_coupling_size_MHz": 6.7, "highest_NQR_line_MHz": 2.01}}}, "structure": {"cell": {"a": 3.38, "c": 9.446}, "sites": [["Zr", "1a", 0, 0, 0], ["Zr", "2g", 0, 0, 0.3278], ["Ir", "2h", 0.5, 0.5, 0.166], ["Zn", "1d", 0.5, 0.5, 0.5]], "relaxed_in": "r²SCAN", "starting_structure": "a calculated one from the Alexandria database"}, "ground_state": {"method": "r²SCAN", "program": "dft", "energy_above_hull_meV_per_atom": 92, "magnetic_order": "none"}, "notes_on_the_results": {"notes": ["By Löwdin's projections in the DFT code, Ir's d orbitals hold 8.04 electrons, and dxy + dx²−y² − (dxz + dyz)/2 − dz² is +0.04, with z along the axis of Vzz. These counts move charge from anions to cations, so they compare only between sites with like neighbours, and to about 0.03 electron. A positive imbalance makes Vzz more positive, but uneven p orbitals, which aren't counted, often outweigh it.", "The gradient at Ir is less sure than the known error says.", "At Zr1, Zr2 and Zn, a coarser mesh of k-points may change the gradient by up to a quarter, or by 0.04 × 10²¹ V/m² where it is small."]}, "run_times": {"this_property": ["r²SCAN single point with electric field gradients (6 atoms, 3,468 k-points): 71 s on 4 vCPUs (Intel Xeon).", "r²SCAN single point with electric field gradients on a coarser k-mesh as a check (6 atoms, 1,690 k-points): 38 s on 4 vCPUs (Intel Xeon).", "r²SCAN single point (6 atoms, 864 k-points): 19 s on 4 vCPUs (Intel Xeon).", "Together these used 8.5 vCPU-minutes."]}}